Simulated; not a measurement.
{"formula": "Bi12SiO20", "space_group": "I23", "property": "relaxed structure and ground state", "method": {"name": "BEEF-vdW", "program": "VASP 6.6.1", "in_general": "The crystal is relaxed with density functional theory in VASP, a plane-wave PAW code, using BEEF-vdW, a nonlocal van der Waals functional that was trained on molecules, solids and surfaces, with spin. DFT starts from a learned potential's guess (PET-MAD or PET-OMat) where that lies near the starting structure, and from the starting structure too where the guess goes far. A few collinear magnetic orders are tried wherever a moment survives, and the relaxation keeps the starting symmetry unless such an order lowers it. All this is at 0 K, for perfectly ordered crystals, without zero-point energy, spin–orbit coupling or a Hubbard U. VASP gives the energies, forces and stresses, and our own optimiser moves the atoms and the cell, with the stress corrected for the finite cutoff.", "caveats": ["Spin–orbit coupling, which is left out, may narrow this gap. In our tests on 266 insulators with bismuth, pooled over methods from PBE and r²SCAN to hybrids and G₀W₀, it took 0.45 eV off the gap in the median, and up to 1.7."]}, "structure": {"cell": {"a": 10.336}, "sites": [["Bi", "24f", 0.016, 0.1777, 0.3165], ["Si", "2a", 0, 0, 0], ["O", "8c", 0.1966, 0.1966, 0.1966], ["O", "8c", 0.4069, 0.4069, 0.4069], ["O", "24f", 0.0143, 0.3673, 0.7511]], "relaxed_in": "BEEF-vdW", "starting_structure": "a measured one from the Crystallography Open Database", "before_relaxation": {"space_group": "I23", "cell": {"a": 10.104}, "sites": [["Bi", "24f", 0.0159, 0.1757, 0.3173], ["Si", "2a", 0, 0, 0], ["O", "8c", 0.1965, 0.1965, 0.1965], ["O", "8c", 0.406, 0.406, 0.406], ["O", "24f", 0.0147, 0.3655, 0.7528]]}}, "values": {"volume_Å3_per_atom": 16.73, "density_g_per_cm3": 8.59, "formation_energy_eV_per_atom": -1.387, "band_gap_eV": 2.51, "least_direct_gap_eV": 2.78, "magnetic_order": "none"}, "measured": ["Measured at an unlisted temperature: a = 10.104 Å (Appl. Phys. A 74, S1016, 2002; COD 1533225). The relaxed volume is 7.0% larger. In the measured cell, the relaxed fractional coordinates put every atom within 0.03 Å of its measured place."], "notes_on_the_results": {"notes": ["Relaxed Bi₁₂SiO₂₀: space group I23, 33 atoms in the primitive cell, 16.73 Å³ per atom, 8.59 g/cm³", "Neighbours: Bi has 5 O (3 at 2.10 to 2.26 and 2 at 2.67 to 2.71 Å) [1 more O at 3.16 Å]. Si has 4 O at 1.67 Å [SiO₄ tetrahedron]. O1 has 3 Bi at 2.25 Å. O2 has 1 Si at 1.67 Å and 3 Bi at 2.71 Å. O3 has 3 Bi (1 at 2.10, 1 at 2.26 and 1 at 2.67 Å, the nearest two 120° apart). The shortest Bi–Bi distance is 3.69 Å and Bi–Si 3.76 Å.", "Formation energy: −1.387 eV per atom, from rhombohedral Bi (space group R-3m), Si (space group Fd-3m) and O₂ molecules.", "Magnetism: no moments survive from a start with parallel spins.", "Band gap (BEEF-vdW): 2.51 eV, indirect, from Γ to H. The least direct gap is 2.78 eV, at a point near k = (0.6, 0, 0). Spin–orbit coupling, which is left out, may narrow this gap. In our tests on 266 insulators with bismuth, pooled over methods from PBE and r²SCAN to hybrids and G₀W₀, it took 0.45 eV off the gap in the median, and up to 1.7. Here k is in the reciprocal axes of the conventional cell."]}, "run_times": {"this_calculation": ["The learned potential PET-MAD, first guess at the structure, which DFT may not use (33 atoms): 16 s on 4 vCPUs (AMD EPYC).", "VASP, BEEF-vdW single point (33 atoms, 2×2×2 k-mesh, spin-polarised, light settings): 78 s on 32 vCPUs (Intel Xeon).", "The learned potential PET-OMat, finite-difference Hessian to precondition DFT's relaxation, 2 runs (33 atoms): 8 to 9 s each on 4 vCPUs (AMD EPYC).", "VASP, BEEF-vdW relaxation, 2 runs (33 atoms): 4.1 min (2×2×2 k-mesh, 4 steps) and 8.3 min (32 k-points, 3 steps) on 32 vCPUs (Intel Xeon).", "VASP, BEEF-vdW single point with band energies (33 atoms, 3×3×3 k-mesh, bands at 71 k-points): 14 min on 32 vCPUs (Intel Xeon).", "Together these used 15 vCPU-hours."]}}